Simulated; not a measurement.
{"formula": "KBaAmWO6", "space_group": "F-43m", "property": "effective masses", "method": {"name": "r²SCAN without spin–orbit coupling or phonons, as the bare bands' conductivity masses, averaged over each edge's carriers at 300 K", "program": "The DFT code and BoltzTraP2 26.3.1", "known_error": "We have no test on magnets or on f bands, whose masses depend strongly on the functional."}, "notes": ["The distance to the next band is the least at one k-point, among the states within 0.1 eV of the edge.", "The masses are averaged over magnetic domains.", "A density-of-states mass is that of one band with both spins which would hold as many carriers.", "The moments are held in their order, which a real crystal may have lost at 300 K. Another order, even of nearly the same energy, can halve or double a heavy mass.", "In reality an actinide's 5f bands are much changed by spin–orbit coupling and by correlation, which are left out, so the figures for any edge that is made of them are only a rough guide.", "The remaining notes are on the crystal's structure and ground state.", "Nearly all the compounds of Am from which the hull is built are copies of like elements' compounds, so a missing competing phase is likelier than usual.", "A partly filled 5f shell has several states in r²SCAN, and a calculation can end in one that is up to 0.1 eV per atom above the lowest, with another gap and another ranking of the magnetic orders. In our tests against measurement, r²SCAN bound trivalent americium too weakly, by about 0.8 eV for each Am atom, and tetravalent by 0.4. So it can make americium divalent where it really isn't.", "The ground state's moments on americium are the spins alone, without the orbital moments that spin–orbit coupling brings. In trivalent americium, the usual kind, the orbital moment cancels the spin, so americium may really have no moment.", "r²SCAN puts the filled 5f levels of americium too high and the empty ones too low, so the real gap may be much wider than r²SCAN's, as it was by 1.5 to 2 eV in our tests of three dioxides.", "The ground state's two gaps alone don't show whether spin–orbit coupling has inverted the bands.", "With spin–orbit coupling a gap in r²SCAN is usually too narrow, unless the bands are inverted, so it needn't be nearer the real one than the gap without.", "r²SCAN can choose the wrong magnetic order, or give one to a crystal that really has none."], "caution": "Some of these results are doubtful; see the notes after them.", "values": {"electron_mass_mₑ": 2.6, "electron_density_of_states_mass_mₑ": 1.5, "effective_density_of_conduction_states_at_300_K_per_cm3": 4.8e+19, "conduction_bottom_at": "L", "distance_to_the_next_conduction_band_of_its_spin_eV": 1.06, "distance_to_the_conduction_bottom_of_the_other_spin_eV": 0.68, "hole_mass_mₑ": 2.2, "hole_density_of_states_mass_mₑ": 3.0, "effective_density_of_valence_states_at_300_K_per_cm3": 1.3e+20, "valence_top_at": "Γ", "distance_to_the_next_valence_band_of_its_spin_eV": 0.0, "distance_to_the_valence_top_of_the_other_spin_eV": 2.19}, "structure": {"cell": {"a": 8.469}, "sites": [["K", "4a", 0, 0, 0], ["Ba", "4b", 0.5, 0.5, 0.5], ["Am", "4c", 0.25, 0.25, 0.25], ["W", "4d", 0.75, 0.75, 0.75], ["O", "24g", 0.5224, 0.25, 0.25]], "relaxed_in": "r²SCAN", "starting_structure": "a guess, made by putting other elements into another crystal's structure, with its cell estimated from like compounds, by learned potentials and a fit to DFT's volumes"}, "ground_state": {"method": "r²SCAN", "program": "dft", "energy_above_hull_meV_per_atom": 28, "magnetic_order": "ferromagnetic", "kind_of_order_is_decided_in_this_method": false}, "notes_on_the_results": {"notes": ["Spin–orbit coupling, which is left out, takes much of r²SCAN's gap, so the real masses may be far from these, and even several times lighter.", "Two bands of one spin meet at the valence top, to within 5 meV.", "HSE06 puts the conduction bottom at X, so the electrons' masses may differ from these.", "The gap of these bands, 0.35 eV, is well under HSE06's, 2.15, so their edges may be other states than the real ones, or have other shapes.", "The remaining notes are on the crystal's structure and ground state.", "A distortion to a lower symmetry strains the crystal by up to 1.0% and shifts atoms by up to 0.04 Å, which is averaged out in the structure that is given."]}, "run_times": {"this_property": ["r²SCAN single point with band energies, 5 runs (10 atoms, 252 k-points, spin-polarised): from 53 s (bands at 264 k-points) to 1.7 min (bands at 296 k-points) on 16 vCPUs (Intel Xeon), summing to 7.1 min.", "BoltzTraP2, band interpolation and Boltzmann transport (10 atoms, 4 bands, 620 irreducible k-points): 8 s on 4 vCPUs (Intel Xeon).", "Together these used 1.9 vCPU-hours."]}}